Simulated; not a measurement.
{"material": "GaTe on PbI₂", "family": "stacked monolayers of unlike semiconductors", "design": {"first": "PbI2", "second": "GaTe"}, "what": "The band offsets of one monolayer on another. The barrier for an electron is the second sheet's conduction edge less the first's, and for a hole the first's valence edge less the second's. Where a sheet's two faces are of different elements, the one named last faces the other sheet. A polar sheet's free structure may be given either way up. No sheet's stability was tested. Structures are Cartesian, in Å.", "method": "The programs are VASP 6.6.1 (our patched build r9) and our DFT code, both without spin polarisation. Each free sheet is relaxed in r²SCAN+rVV10 in VASP, within its structure type, after a rough relaxation in PBEsol. Its band edges against the vacuum are from HSE06 in VASP, plus a shift by spin–orbit coupling. Its r²SCAN edges, which are given for comparison, are also VASP's, without the coupling. For PbI₂, the spin–orbit shift is the difference between HSE06's bands with and without the coupling, in our DFT code. That sheet's bands are then interpolated onto a finer k-mesh, with the help of r²SCAN's bands with the coupling, also from our DFT code. For GaTe, the spin–orbit shift is from r²SCAN in VASP. A slightly strained common cell gives the spacing, the binding and the dipole that joining makes, which is added to the offsets. The stack is relaxed in r²SCAN+rVV10 in VASP, with no dipole correction, and then in our DFT code, with a dipole correction, to forces of 0.03 eV/Å. Its binding and dipole are from single points in r²SCAN+rVV10 in our DFT code, with a dipole correction and without spin–orbit coupling. The common cell stands for a twisted or incommensurate stack, on which the spacing and binding depend. The sheets' mixing of states and screening of each other are left out, as are excitons, and an alloy is one ordered cell. The check against measurements used only VASP, with spin–orbit shifts from r²SCAN, so the steps in our DFT code are untested against measurement.", "check_against_measurements": {"summary": "No barrier for electrons was scored against a measurement in this family. Five between dichalcogenides of Mo, W or Pt were missed by 0.07 eV on average (Baranowski 2017, Li 2021, Catanzaro 2023, Zhao 2024, Zhang 2025). The one that was found for another sheet, from MoS₂ into BN, is converted from two measurements for holes that disagree (Xing 2020, Huberich 2026), and the calculation is 1.3 eV under their mean. The barrier for holes failed its check, mostly through doubtful measurements that it missed by up to 2.8 eV, as from WSe₂ into SnS₂ (Zribi 2019). It was 0.4 to 0.5 eV too small into BN from three dichalcogenides (Ulstrup 2019, Sushko 2020, Magorrian 2022), and 0.4 too large from MoSe₂ into PbI₂ (Xiao 2020). From WS₂ into GaS it is 0.97 eV, against 0.58 for stoichiometric GaS and 0.92 for a sulphur-poor film (Lu 2021). The least change below is a guess from those misses. No binding energy was checked.", "properties": {"barrier for electrons": {"bar": "unchecked", "least_change_taken_as_resolved": "0.6 eV"}}, "failed": {"barrier for holes": "an error in a change of 1.12 eV, against a bar of 0.35 and 1.07 for predicting no change, mostly through three doubtful measurements among nine"}}, "first": {"name": "PbI2", "formula": "PbI2", "structure_type": "octahedra, like CdI₂", "edges_against_the_facing_vacuum_eV": {"r2SCAN": {"valence": -6.648, "conduction": -3.652}, "HSE06": {"valence": -6.923, "conduction": -3.611}, "HSE06_with_spin_orbit_shift": {"valence": -6.747, "conduction": -4.297}}, "edges_in_this_cell's_zone": ["0.29 Å⁻¹ from Γ", "Γ"], "gap_eV": 2.45, "least_direct_gap_eV": 2.702, "vacuum_rise_from_far_to_facing_side_eV": 0.0, "before_relaxing": {"symbols": ["I", "Pb", "I"], "cell": [[4.4902, 0.0, 0.0], [-2.2451, 3.888627, 0.0], [0.0, 0.0, 17.543427]], "positions": [[0.0, 2.592418, 7.0], [0.0, 0.0, 8.771713], [2.2451, 1.296209, 10.543427]]}, "relaxed": {"symbols": ["I", "Pb", "I"], "cell": [[4.564774, 0.0, 0.0], [-2.282387, 3.95321, 0.0], [0.0, 0.0, 17.767776]], "positions": [[-0.0, 2.635473, 7.0], [-0.0, 0.0, 8.883888], [2.282387, 1.317737, 10.767776]]}}, "second": {"name": "GaTe", "formula": "GaTe", "structure_type": "like GaSe, with pairs of bonded cations", "edges_against_the_facing_vacuum_eV": {"r2SCAN": {"valence": -5.518, "conduction": -3.681}, "HSE06": {"valence": -5.756, "conduction": -3.521}, "HSE06_with_spin_orbit_shift": {"valence": -5.625, "conduction": -3.519}}, "edges_in_this_cell's_zone": ["0.13 Å⁻¹ from Γ", "M"], "gap_eV": 2.105, "least_direct_gap_eV": 2.52, "vacuum_rise_from_far_to_facing_side_eV": -0.0, "before_relaxing": {"symbols": ["Te", "Ga", "Ga", "Te"], "cell": [[4.004, 0.0, 0.0], [-2.002, 3.467566, 0.0], [0.0, 0.0, 18.819911]], "positions": [[0.0, 2.31171, 7.0], [0.0, 0.0, 8.189956], [0.0, 0.0, 10.629956], [0.0, 2.31171, 11.819911]]}, "relaxed": {"symbols": ["Te", "Ga", "Ga", "Te"], "cell": [[4.06497, 0.0, 0.0], [-2.032485, 3.520367, 0.0], [0.0, 0.0, 18.949462]], "positions": [[-0.0, 2.346911, 7.0], [-0.0, 0.0, 8.26209], [-0.0, 0.0, 10.687373], [-0.0, 2.346911, 11.949462]]}}, "alignment": "type II, with electrons in PbI₂ and holes in GaTe, 1.30 eV apart", "barriers_from_first_into_second_eV": {"electron": 0.802, "hole": -1.146}, "stack": {"principal_strains": [[0.0049, 0.0049], [-0.0048, -0.0048]], "spacing_A": 3.794, "rigid_binding_meV_per_A2": 9.7, "rise_of_second_sheet_by_the_dipole_eV": 0.024, "before_relaxing": {"symbols": ["I", "Pb", "I", "I", "Pb", "I", "I", "Pb", "I", "I", "Pb", "I", "I", "Pb", "I", "I", "Pb", "I", "I", "Pb", "I", "Te", "Ga", "Ga", "Te", "Te", "Ga", "Ga", "Te", "Te", "Ga", "Ga", "Te", "Te", "Ga", "Ga", "Te", "Te", "Ga", "Ga", "Te", "Te", "Ga", "Ga", "Te", "Te", "Ga", "Ga", "Te", "Te", "Ga", "Ga", "Te", "Te", "Ga", "Ga", "Te"], "cell": [[12.136225, 0.0, 0.0], [-6.068112, 10.51028, 0.0], [0.0, 0.0, 26.344238]], "positions": [[5.20124, 1.000979, 7.0], [7.801859, 1.501469, 8.883888], [6.068112, 3.503427, 10.767776], [4.334367, 5.505385, 7.0], [6.934986, 6.005874, 8.883888], [5.201239, 8.007832, 10.767776], [0.866874, 2.502448, 7.0], [3.467493, 3.002937, 8.883888], [1.733746, 5.004895, 10.767776], [3.467493, 10.00979, 7.0], [0.0, 0.0, 8.883888], [10.402478, 2.001958, 10.767776], [0.0, 7.006853, 7.0], [2.60062, 7.507343, 8.883888], [0.866873, 9.509301, 10.767776], [8.668733, 4.003916, 7.0], [-0.866873, 4.504406, 8.883888], [-2.60062, 6.506364, 10.767776], [-4.334366, 8.508322, 7.0], [-1.733746, 9.008811, 8.883888], [2.600619, 0.500489, 10.767776], [-1.712704, 6.009045, 19.344238], [-3.735408, 7.176853, 18.082148], [-3.735408, 7.176853, 15.656865], [-1.712704, 6.009045, 14.394776], [2.332704, 6.009045, 19.344238], [0.31, 7.176853, 18.082148], [0.31, 7.176853, 15.656865], [2.332704, 6.009045, 14.394776], [6.378112, 6.009045, 19.344238], [4.355409, 7.176853, 18.082148], [4.355409, 7.176853, 15.656865], [6.378112, 6.009045, 14.394776], [0.31, 2.505618, 19.344238], [-1.712704, 3.673427, 18.082148], [-1.712704, 3.673427, 15.656865], [0.31, 2.505618, 14.394776], [4.355408, 2.505618, 19.344238], [2.332704, 3.673427, 18.082148], [2.332704, 3.673427, 15.656865], [4.355408, 2.505618, 14.394776], [8.400817, 2.505618, 19.344238], [6.378113, 3.673427, 18.082148], [6.378113, 3.673427, 15.656865], [8.400817, 2.505618, 14.394776], [-3.735408, 9.512471, 19.344238], [0.31, 0.17, 18.082148], [0.31, 0.17, 15.656865], [-3.735408, 9.512471, 14.394776], [0.31, 9.512471, 19.344238], [4.355408, 0.17, 18.082148], [4.355408, 0.17, 15.656865], [0.31, 9.512471, 14.394776], [4.355408, 9.512471, 19.344238], [8.400817, 0.17, 18.082148], [8.400817, 0.17, 15.656865], [4.355408, 9.512471, 14.394776]]}, "relaxed": {"symbols": ["I", "Pb", "I", "I", "Pb", "I", "I", "Pb", "I", "I", "Pb", "I", "I", "Pb", "I", "I", "Pb", "I", "I", "Pb", "I", "Te", "Ga", "Ga", "Te", "Te", "Ga", "Ga", "Te", "Te", "Ga", "Ga", "Te", "Te", "Ga", "Ga", "Te", "Te", "Ga", "Ga", "Te", "Te", "Ga", "Ga", "Te", "Te", "Ga", "Ga", "Te", "Te", "Ga", "Ga", "Te", "Te", "Ga", "Ga", "Te"], "cell": [[12.136225, 0.0, 0.0], [-6.068112, 10.51028, 0.0], [0.0, 0.0, 26.577139]], "positions": [[5.262505, 1.017301, 7.03962], [7.859021, 1.52314, 8.916446], [6.127599, 3.523898, 10.80192], [4.372913, 5.499979, 7.011965], [6.966253, 6.012379, 8.893933], [5.245558, 7.971712, 10.810077], [0.896177, 2.492182, 7.086706], [3.524984, 3.011928, 8.916127], [1.759595, 4.983535, 10.771742], [3.547685, 10.018027, 7.077646], [0.049055, 0.008153, 8.9887], [10.429667, 2.015404, 10.832191], [0.034865, 7.006946, 7.05957], [2.659457, 7.495659, 8.898954], [0.949752, 9.509302, 10.741682], [8.715844, 4.012655, 7.029106], [-0.841229, 4.506485, 8.927371], [-2.59952, 6.547871, 10.75983], [-4.302245, 8.551318, 7.065229], [-1.688678, 9.034252, 8.90573], [2.682562, 0.54359, 10.815081], [-1.740111, 5.989711, 19.549982], [-3.760479, 7.160332, 18.280037], [-3.759609, 7.152436, 15.85525], [-1.715238, 5.991932, 14.613139], [2.32309, 6.005936, 19.548328], [0.287006, 7.17085, 18.307617], [0.290465, 7.17044, 15.890818], [2.316249, 6.02943, 14.60623], [6.351735, 5.99717, 19.545258], [4.341783, 7.181468, 18.274821], [4.351305, 7.189466, 15.848647], [6.357477, 6.002549, 14.561265], [0.289472, 2.498099, 19.541497], [-1.738274, 3.655147, 18.274161], [-1.734952, 3.64458, 15.847502], [0.29726, 2.503089, 14.563323], [4.327164, 2.506736, 19.546052], [2.308054, 3.673254, 18.272305], [2.30937, 3.67594, 15.845169], [4.318124, 2.495852, 14.565292], [8.367085, 2.50627, 19.544522], [6.346062, 3.667638, 18.263185], [6.343157, 3.667034, 15.833643], [8.3675, 2.499849, 14.565993], [-3.772574, 9.499208, 19.544629], [0.282918, 0.165999, 18.266181], [0.282533, 0.167305, 15.837079], [-3.767239, 9.483203, 14.583627], [0.275974, 9.517417, 19.550075], [4.313053, 0.16979, 18.285877], [4.300846, 0.17226, 15.862668], [0.26252, 9.505302, 14.630519], [4.32987, 9.515393, 19.544332], [8.370628, 0.170784, 18.282018], [8.368355, 0.175409, 15.857837], [4.316083, 9.524288, 14.572717]]}}, "run_times": ["HSE06 bands of a free sheet in our DFT code, on 12×12 k-points (3 atoms): 80 s on 16 vCPUs (Intel Xeon).", "HSE06 bands of a free sheet with spin–orbit coupling in our DFT code, on 12×12 k-points (3 atoms): 552 s on 16 vCPUs (Intel Xeon).", "r²SCAN bands of a free sheet with spin–orbit coupling in our DFT code, on 24×24 k-points (3 atoms): 36 s on 16 vCPUs (Intel Xeon).", "relaxation in r²SCAN+rVV10, in our DFT code (57 atoms): 51 s on 16 vCPUs (AMD EPYC).", "single point in r²SCAN+rVV10, in our DFT code (57 atoms): 39 s on 16 vCPUs (Intel Xeon).", "single point in r²SCAN+rVV10, in our DFT code, 2 runs (21 to 36 atoms): 21 to 39 s each on 8 vCPUs (AMD EPYC, Intel Xeon)."]}